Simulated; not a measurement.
{"formula": "Rb2AgMoBr6", "space_group": "R-3m", "property": "electric field gradients and quadrupole couplings", "method": {"name": "r²SCAN+U+rVV10 (U = 2.7 eV on Mo)", "program": "dft", "known_error": "In our tests on 74 crystals, none a known magnet or with a U, 83 quadrupole couplings lay typically 10% from the measured ones, but small ones can be far off, and in four salts with nearly degenerate d orbitals Fe's Mössbauer splittings were mostly 1.6 to 3 times too large."}, "notes": ["The gradients are for atoms at rest. Vzz is the tensor's principal value of largest size. A coupling is the size of eQVzz/h, for the isotope's tabulated quadrupole moment Q (Stone, IAEA, INDC(NDS)-0833, 2021). A site's number counts its element's sites in the structure's order.", "The gradients are those of the magnetic state, whose order, uneven filling of the orbitals or slight distortion can give a site a gradient or an asymmetry that the structure's symmetry forbids. Where it makes a site's atoms differ, the largest is given. An NQR line leaves out the hyperfine field of that order, which would split it.", "The remaining notes are on the crystal's structure and ground state.", "r²SCAN+U+rVV10 can choose the wrong magnetic order, or give one to a crystal that really has none."], "caution": "Some of these results are doubtful; see the notes after them.", "structure": {"cell": {"a": 7.522, "c": 38.529}, "sites": [["Rb", "6c", 0, 0, 0.1239], ["Rb", "6c", 0, 0, 0.2961], ["Ag", "6c", 0, 0, 0.4161], ["Mo", "3a", 0, 0, 0], ["Mo", "3b", 0, 0, 0.5], ["Br", "18h", 0.1625, 0.8375, 0.0397], ["Br", "18h", 0.168, 0.832, 0.4617]], "relaxed_in": "r²SCAN+U+rVV10 (U = 2.7 eV on Mo)", "starting_structure": "a calculated one from the Alexandria database"}, "values": {"sites": {"Rb1": {"Vzz_1e21_V_per_m2": 0.46, "asymmetry": 0.0, "isotope": "87Rb", "quadrupole_coupling_size_MHz": 1.48, "highest_NQR_line_MHz": 0.742}, "Rb2": {"Vzz_1e21_V_per_m2": 1.08, "asymmetry": 0.0, "isotope": "87Rb", "quadrupole_coupling_size_MHz": 3.48, "highest_NQR_line_MHz": 1.74}, "Ag": {"Vzz_1e21_V_per_m2": -0.042, "asymmetry": 0.94}, "Mo1": {"Vzz_1e21_V_per_m2": -0.061, "asymmetry": 0.18, "isotope": "95Mo", "quadrupole_coupling_size_MHz": 0.032, "highest_NQR_line_MHz": 0.01}, "Mo2": {"Vzz_1e21_V_per_m2": 0.31, "asymmetry": 0.12, "isotope": "95Mo", "quadrupole_coupling_size_MHz": 0.166, "highest_NQR_line_MHz": 0.05}, "Br1": {"Vzz_1e21_V_per_m2": 27.7, "asymmetry": 0.03, "Vzz_axis": "along its bonds to Ag and Mo", "isotope": "79Br", "quadrupole_coupling_size_MHz": 207, "highest_NQR_line_MHz": 103}, "Br2": {"Vzz_1e21_V_per_m2": 20.2, "asymmetry": 0.59, "Vzz_axis": "towards a neighbouring Mo", "isotope": "79Br", "quadrupole_coupling_size_MHz": 151, "highest_NQR_line_MHz": 79.6}}}, "ground_state": {"method": "r²SCAN+U+rVV10", "program": "dft", "energy_above_hull_meV_per_atom": 10, "magnetic_order": "antiferromagnetic"}, "notes_on_the_results": {"notes": ["By Löwdin's projections, Br1's p orbital along the axis of Vzz holds 1.68 electrons, and the two across it 1.94 each on average; Br2's p orbital along the axis of Vzz holds 1.71 electrons, and the two across it 1.91 each on average. These counts move charge from anions to cations, so they compare only between sites with like neighbours, and to about 0.03 electron. In our tests such counts followed large changes of a gradient, but not always those of about 10%.", "Where the asymmetry is near 1, Vzz's sign and axis say little.", "The remaining notes are on the crystal's structure and ground state.", "The gap in r²SCAN+U+rVV10 may be too narrow, but a U on Mo or W can also open a gap in a crystal that is really a metal."]}, "run_times": {"this_property": ["r²SCAN+U+rVV10 single point with electric field gradients (40 atoms, 32 k-points, spin-polarised): 99 s on 16 vCPUs (Intel Xeon).", "r²SCAN+U+rVV10 single point (40 atoms, 32 k-points, spin-polarised): 2.3 min on 16 vCPUs (Intel Xeon).", "Together these used 63 vCPU-minutes."]}}